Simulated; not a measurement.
{"formula": "Ce3AlVS7", "space_group": "P6_3", "property": "a calculation that gave no result", "of": {"calculation": "the dielectric response"}, "method": {"name": "the dielectric response, for the crystal as relaxed in r²SCAN", "program": "dft"}, "notes": ["Perturbation theory here doesn't take r²SCAN with spin. So this calculation moves atoms for the vibrations and the Born charges, and takes the electronic permittivity from HSE06, or failing that from PBEsol. It also repeats the whole in PBEsol, for comparison.", "The remaining notes are on the crystal's structure and ground state.", "r²SCAN leaves the 4f electron of trivalent Ce at the Fermi level, which can make an insulator a metal. A partly filled 4f shell has several states in r²SCAN, and a calculation can end in one that is up to 0.1 eV per atom above the lowest.", "r²SCAN can choose the wrong magnetic order, or give one to a crystal that really has none."], "caution": "The crystal's structure or ground state is in some doubt; see the notes after the results.", "structure": {"cell": {"a": 10.044, "c": 6.147}, "sites": [["Ce", "6c", 0.1476, 0.3757, 0], ["Al", "2b", "1/3", "2/3", 0.4222], ["V", "2a", 0, 0, 0.3179], ["S", "2b", "1/3", "2/3", 0.7843], ["S", "6c", 0.0928, 0.2293, 0.5703], ["S", "6c", 0.0981, 0.5768, 0.2774]], "relaxed_in": "r²SCAN", "starting_structure": "a calculated one from the Materials Project"}, "ground_state": {"method": "r²SCAN", "program": "dft", "energy_above_hull_meV_per_atom": 0, "magnetic_order": "antiferromagnetic", "kind_of_order_is_decided_in_this_method": false}, "notes_on_the_results": {"notes": ["The electrons, or their response, did not reach self-consistency.", "The remaining notes are on the crystal's structure and ground state.", "The magnetic order is undecided, since the lowest states are too close to rank with confidence.", "Beside the open 4f shell of trivalent Ce, the gap in r²SCAN usually opens at the 4f levels, and one of this size was typically a third of HSE06's in our tests."]}, "run_times": {"this_calculation": ["r²SCAN finite-difference Γ-point phonons with their ground state, with its SCF unconverged, 2 runs (24 atoms, 36 k-points, spin-polarised): 4.6 to 7.0 min each on 16 vCPUs."]}}